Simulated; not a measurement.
{"material": "amorphous SiO₂/largely crystalline HfO₂ with an oxide layer of 75% Th and 25% Mg", "family": "dipole layers between amorphous silica and largely crystalline hafnia", "design": {"dopant": "Th", "codopant": "Mg", "share": 25}, "added_cations_1e14_per_cm2": {"Mg": 1.81, "Th": 5.44}, "method": "Learned potentials made this structure. NEP89 quenched the two films, and PET-MAD relaxed them, and then, with every mass set to 25 u, melted the middle of the stack at 5000 K, held it at 3200 K for 4.5 ps, cooled it to 1400 K in 9 ps and then to 100 K, and relaxed it. r²SCAN at 500 eV (PAW, Γ point, dipole correction) then relaxed it for up to 12 steps, towards 0.12 eV/Å. Atoms tagged 0 stayed where the potentials put them, and those tagged 2 moved as one body. The undoped stacks' and crystalline oxides' values were calculated beforehand in the DFT code, with the same PAW files. A threshold shift is the vacuum step of a blank, which is the same stack with a layer of HfO₂, less this stack's.", "check_against_measurements": "This method missed its check: for six elements, differences between mean shifts were 0.32 V off, where 0.25 was allowed and predicting no change gives 0.44. That supports a large change's direction, and not its size. The other quantities are unchecked. No measured shift was compared for Th.", "limits": "There is no silicon channel, gate metal or fixed charge, and the layer was put at the interface by hand. The potentials have no explicit long-range electrostatics. PET-MAD's energies favour large dipoles more than r²SCAN's do, so it probably exaggerates differences between layers. The slab's free faces can set its gap. The melt's height is fixed by an assumed volume for each oxide, which the added thickness mostly repeats.", "note": "This is one small glass. Its step scatters from glass to glass by 0.6 to 1.2 V, depending on the layer, so only the mean of many is a prediction. A state's shares are as the DFT code divides it among the atoms, and another division would give other shares.", "zero_of_the_shifts": "The blank only adds HfO₂ to HfO₂, which should shift nothing, yet its vacuum step lies 0.26 ± 0.05 V from that of the stack with no layer, for an unknown cause. So the zero of these shifts is unsure by about that much, and those from the blank were mostly more negative than the measured ones.", "threshold_shift_of_all_cells_V": {"mean": -0.426, "standard_error": 0.066, "cells": 126, "mean_from_the_stack_with_no_layer": -0.151}, "left_out_of_the_mean_because": "the gap was under 0.2 eV", "r2SCAN": {"vacuum_step_hafnia_less_silica_eV": -3.15, "slab_gap_eV": 0.041, "highest_filled_state_shares": {"O": 0.96, "Si": 0.04, "Hf": 0.0, "Th": 0.0, "Mg": 0.0}, "lowest_empty_state_shares": {"O": 0.43, "Si": 0.0, "Hf": 0.56, "Th": 0.01, "Mg": 0.0}, "threshold_shift_V": 2.005, "largest_force_left_eV_per_angstrom": 0.111, "dopants": {"Mg": {"effective_coordination_number": 4.37, "oxygen_bond_angstrom": 2.044, "share_of_its_oxygens_on_Si": 0.3, "share_of_its_oxygens_on_Hf": 0.9}, "Th": {"effective_coordination_number": 6.1, "oxygen_bond_angstrom": 2.36, "share_of_its_oxygens_on_Si": 0.48, "share_of_its_oxygens_on_Hf": 0.55}}, "Si_O_Si_bridges": 40, "oxygens_on_one_Si": 17, "O_O_bonds": 0}, "structure_from_the_learned_potentials": {"cell_angstrom": [10.5, 10.5, 29.0], "elements": "O O O O O O O O O Si O O Si Si O Si Si Si O O O O O O O Si O O O O O Si O O O O O O O O O O Si Si Si O Si O O O Si O O O Si Si O O Si Si Si O Si O Si Si O O Si O Si Si O Hf O O Hf Hf Hf O O Hf Hf O O O O Hf O O O O Hf Hf Hf Hf Hf O O O O Hf Hf O O O Hf O Hf O O O Hf Hf O O Hf O O Hf O Hf O O O Hf Hf O O O O O O Hf O O O O O O O O O O O Th O O O O Th Th O O O Th O O Mg O O Mg O Th Th O", "tags": "0110111011010100010100100010011100100001110011011111110100010000010011112111221212211112112211111122211222221222112122222212122111112212221211111111111111111111111111", "positions_angstrom": [[2.528, 2.356, 7.726], [3.02, 8.081, 10.637], [9.406, 0.07, 10.835], [9.384, 2.866, 5.453], [3.376, 1.893, 11.582], [1.677, 3.309, 12.755], [7.562, 7.219, 16.043], [5.701, 1.542, 8.111], [5.76, 1.677, 10.655], [1.682, 7.655, 9.877], [9.777, 0.232, 5.723], [1.252, 6.184, 10.485], [1.121, 2.605, 8.5], [3.52, 9.184, 18.377], [4.651, 5.591, 5.184], [5.046, 5.304, 8.338], [5.757, 1.38, 6.499], [9.522, 9.338, 9.756], [10.267, 6.33, 7.539], [8.88, 1.956, 12.623], [6.161, 8.542, 7.841], [0.676, 4.146, 8.344], [0.474, 9.202, 16.062], [8.3, 8.687, 6.172], [2.06, 7.514, 8.324], [2.782, 2.344, 6.108], [5.147, 0.64, 13.03], [6.246, 7.569, 5.398], [6.214, 5.723, 7.306], [8.346, 8.303, 10.237], [0.486, 8.706, 10.069], [10.364, 5.706, 11.104], [2.756, 3.814, 5.42], [6.211, 10.37, 6.024], [7.69, 2.892, 9.746], [10.495, 1.789, 7.659], [9.468, 9.701, 8.178], [2.093, 6.323, 6.014], [4.251, 1.66, 5.885], [9.851, 10.246, 13.649], [1.237, 2.322, 10.097], [7.566, 8.076, 12.894], [6.706, 8.83, 6.344], [8.045, 3.649, 6.04], [5.958, 7.62, 13.085], [5.483, 3.266, 12.651], [3.29, 5.213, 6.002], [3.505, 0.542, 15.395], [7.321, 0.73, 14.871], [4.748, 6.446, 9.429], [4.936, 1.839, 12.017], [5.452, 3.965, 9.208], [3.39, 6.446, 15.107], [10.175, 4.387, 12.04], [1.117, 7.121, 7.053], [9.808, 0.66, 12.288], [1.428, 1.684, 5.459], [7.371, 4.934, 5.212], [9.78, 4.975, 8.305], [1.808, 2.161, 11.599], [6.162, 5.963, 5.701], [6.855, 2.518, 6.063], [9.676, 9.382, 6.607], [8.59, 4.231, 7.48], [10.389, 1.69, 6.027], [4.231, 7.006, 10.835], [3.717, 4.89, 7.532], [0.492, 8.458, 6.362], [8.204, 7.346, 11.533], [9.37, 5.265, 9.858], [6.164, 2.502, 9.308], [0.249, 3.978, 13.676], [3.471, 9.104, 23.816], [8.635, 5.461, 15.84], [10.237, 2.641, 19.308], [6.928, 5.613, 20.207], [1.722, 2.704, 23.386], [1.722, 7.953, 23.384], [3.523, 3.931, 17.525], [6.974, 6.663, 23.753], [7.371, 5.966, 11.413], [3.471, 5.289, 22.286], [5.222, 7.952, 23.385], [2.138, 10.102, 18.507], [2.054, 2.828, 18.263], [8.69, 10.054, 17.3], [3.531, 8.388, 16.974], [10.476, 0.039, 22.285], [5.018, 2.582, 17.988], [3.422, 3.649, 15.646], [10.47, 3.854, 23.81], [5.221, 9.419, 21.997], [1.588, 1.372, 19.596], [5.369, 1.393, 19.618], [5.115, 6.438, 19.72], [5.423, 0.063, 14.896], [10.422, 3.033, 17.407], [7.059, 2.668, 19.464], [10.473, 6.665, 23.752], [3.473, 1.414, 23.759], [1.723, 4.168, 21.994], [10.486, 9.545, 18.13], [7.042, 9.368, 18.342], [8.724, 9.423, 21.993], [1.724, 1.441, 21.804], [8.725, 6.694, 21.798], [8.722, 2.702, 23.379], [10.473, 9.106, 23.81], [6.849, 3.858, 17.819], [6.969, 3.852, 23.806], [5.219, 1.44, 21.798], [6.973, 1.413, 23.75], [8.721, 6.439, 19.618], [1.821, 6.508, 19.579], [5.222, 6.691, 21.801], [8.278, 5.342, 18.006], [5.22, 2.702, 23.38], [8.721, 4.171, 21.991], [8.728, 1.443, 21.797], [10.472, 5.288, 22.284], [1.725, 6.69, 21.801], [6.972, 0.036, 22.284], [10.459, 0.109, 19.959], [3.472, 3.855, 23.812], [5.153, 5.214, 18.046], [6.971, 5.288, 22.284], [3.472, 0.037, 22.29], [0.017, 5.663, 20.109], [6.271, 9.412, 16.473], [2.38, 5.627, 17.84], [10.495, 4.93, 16.685], [7.033, 0.141, 19.985], [1.725, 9.417, 21.992], [8.723, 7.955, 23.381], [6.689, 4.701, 15.953], [3.472, 6.663, 23.756], [10.472, 1.413, 23.756], [5.22, 4.169, 21.99], [8.762, 8.323, 19.069], [6.973, 9.104, 23.81], [3.476, 7.95, 19.535], [0.77, 7.69, 18.324], [8.489, 2.915, 16.805], [0.237, 2.605, 14.776], [3.464, 1.041, 20.207], [7.696, 3.801, 11.715], [4.901, 10.095, 18.618], [3.448, 5.354, 20.193], [5.351, 7.868, 11.63], [9.778, 7.019, 15.1], [3.638, 4.735, 13.651], [5.359, 7.012, 16.156], [9.729, 6.942, 11.934], [0.954, 0.947, 12.288], [3.718, 5.81, 11.788], [1.346, 6.775, 16.023], [5.723, 6.201, 13.804], [5.441, 8.656, 14.232], [8.556, 2.276, 14.788], [0.454, 1.07, 17.106], [6.122, 7.63, 18.512], [8.667, 1.624, 19.888], [9.037, 4.249, 14.171], [8.563, 9.064, 15.155], [1.405, 0.593, 15.091], [1.202, 5.192, 14.206]]}, "structure_after_r2SCAN": {"cell_angstrom": [10.5, 10.5, 29.0], "elements": "O O O O O O O O O Si O O Si Si O Si Si Si O O O O O O O Si O O O O O Si O O O O O O O O O O Si Si Si O Si O O O Si O O O Si Si O O Si Si Si O Si O Si Si O O Si O Si Si O Hf O O Hf Hf Hf O O Hf Hf O O O O Hf O O O O Hf Hf Hf Hf Hf O O O O Hf Hf O O O Hf O Hf O O O Hf Hf O O Hf O O Hf O Hf O O O Hf Hf O O O O O O Hf O O O O O O O O O O O Th O O O O Th Th O O O Th O O Mg O O Mg O Th Th O", "tags": "0110111011010100010100100010011100100001110011011111110100010000010011112111221212211112112211111122211222221222112122222212122111112212221211111111111111111111111111", "positions_angstrom": [[2.528, 2.356, 7.726], [2.971, 8.121, 10.64], [9.364, 0.059, 10.813], [9.384, 2.866, 5.453], [3.386, 2.131, 11.525], [1.562, 3.211, 12.805], [7.446, 7.258, 15.97], [5.701, 1.542, 8.111], [5.837, 1.781, 10.677], [1.649, 7.671, 9.861], [9.777, 0.232, 5.723], [1.228, 6.192, 10.471], [1.121, 2.605, 8.5], [3.373, 9.115, 18.291], [4.651, 5.591, 5.184], [5.046, 5.304, 8.338], [5.757, 1.38, 6.499], [9.483, 9.324, 9.732], [10.267, 6.33, 7.539], [8.991, 1.983, 12.58], [6.161, 8.542, 7.841], [0.676, 4.146, 8.344], [0.385, 9.181, 15.968], [8.3, 8.687, 6.172], [2.06, 7.514, 8.324], [2.782, 2.344, 6.108], [5.0, 0.666, 12.95], [6.246, 7.569, 5.398], [6.214, 5.723, 7.306], [8.314, 8.286, 10.208], [0.444, 8.697, 10.079], [10.342, 5.714, 11.087], [2.756, 3.814, 5.42], [6.211, 10.37, 6.024], [7.758, 2.84, 9.628], [10.495, 1.789, 7.659], [9.468, 9.701, 8.178], [2.093, 6.323, 6.014], [4.251, 1.66, 5.885], [9.84, 10.243, 13.602], [1.192, 2.313, 10.101], [7.525, 8.075, 12.839], [6.706, 8.83, 6.344], [8.045, 3.649, 6.04], [5.911, 7.643, 13.002], [5.509, 3.29, 12.693], [3.29, 5.213, 6.002], [3.439, 0.494, 15.36], [7.257, 0.712, 14.739], [4.718, 6.452, 9.403], [4.931, 1.918, 11.988], [5.505, 3.984, 9.228], [3.311, 6.37, 15.032], [10.161, 4.391, 12.007], [1.117, 7.121, 7.053], [9.843, 0.639, 12.232], [1.428, 1.684, 5.459], [7.371, 4.934, 5.212], [9.78, 4.975, 8.305], [1.787, 2.146, 11.583], [6.162, 5.963, 5.701], [6.855, 2.518, 6.063], [9.676, 9.382, 6.607], [8.59, 4.231, 7.48], [10.389, 1.69, 6.027], [4.19, 7.05, 10.772], [3.717, 4.89, 7.532], [0.492, 8.458, 6.362], [8.174, 7.326, 11.487], [9.339, 5.262, 9.851], [6.211, 2.51, 9.253], [0.167, 3.95, 13.648], [3.304, 9.059, 23.653], [8.504, 5.488, 15.721], [10.096, 2.649, 19.155], [6.772, 5.565, 20.061], [1.555, 2.659, 23.222], [1.556, 7.908, 23.22], [3.401, 3.895, 17.323], [6.807, 6.618, 23.589], [7.334, 5.954, 11.401], [3.304, 5.244, 22.122], [5.055, 7.907, 23.221], [2.002, 10.015, 18.461], [1.89, 2.855, 18.028], [8.566, 10.02, 17.193], [3.388, 8.348, 16.874], [10.308, -0.006, 22.122], [4.9, 2.557, 17.786], [3.334, 3.548, 15.466], [10.303, 3.809, 23.646], [5.054, 9.374, 21.833], [1.407, 1.374, 19.348], [5.21, 1.389, 19.445], [4.962, 6.371, 19.557], [5.344, 0.083, 14.813], [10.289, 3.035, 17.235], [6.909, 2.655, 19.318], [10.306, 6.62, 23.589], [3.306, 1.369, 23.595], [1.556, 4.123, 21.831], [10.336, 9.493, 18.047], [6.906, 9.344, 18.236], [8.557, 9.378, 21.829], [1.557, 1.396, 21.641], [8.558, 6.649, 21.634], [8.555, 2.657, 23.215], [10.306, 9.061, 23.646], [6.708, 3.796, 17.633], [6.802, 3.807, 23.642], [5.052, 1.395, 21.635], [6.806, 1.368, 23.586], [8.565, 6.384, 19.463], [1.666, 6.425, 19.412], [5.055, 6.646, 21.637], [8.109, 5.302, 17.861], [5.053, 2.658, 23.216], [8.554, 4.126, 21.827], [8.561, 1.398, 21.633], [10.304, 5.243, 22.12], [1.558, 6.645, 21.637], [6.805, -0.009, 22.12], [10.284, 0.09, 19.836], [3.305, 3.81, 23.648], [5.009, 5.198, 17.865], [6.804, 5.243, 22.12], [3.305, -0.008, 22.126], [-0.149, 5.603, 19.963], [6.11, 9.46, 16.399], [2.253, 5.597, 17.673], [10.328, 4.96, 16.593], [6.886, 0.122, 19.858], [1.558, 9.372, 21.829], [8.556, 7.91, 23.217], [6.583, 4.685, 15.794], [3.305, 6.618, 23.592], [10.305, 1.368, 23.592], [5.053, 4.124, 21.826], [8.615, 8.272, 18.954], [6.806, 9.059, 23.646], [3.316, 7.868, 19.422], [0.612, 7.626, 18.2], [8.351, 2.851, 16.684], [0.158, 2.618, 14.87], [3.292, 1.23, 19.978], [7.709, 3.772, 11.573], [4.723, 10.036, 18.576], [3.294, 5.276, 20.037], [5.321, 7.905, 11.553], [9.66, 7.022, 14.975], [3.594, 4.698, 13.519], [5.233, 7.029, 16.041], [9.695, 6.937, 11.923], [1.01, 0.851, 12.221], [3.678, 5.84, 11.718], [1.234, 6.766, 15.889], [5.635, 6.245, 13.735], [5.395, 8.696, 14.136], [8.464, 2.264, 14.677], [0.381, 1.007, 17.163], [5.964, 7.614, 18.415], [8.529, 1.614, 19.724], [8.972, 4.22, 14.101], [8.478, 9.056, 15.04], [1.348, 0.58, 15.094], [1.117, 5.18, 14.142]]}, "run_times": ["melt and quench of 2 cells with the learned potential PET-MAD, 64 runs (166 atoms): 3,061 to 6,061 s each on 4 vCPUs (AMD EPYC, Intel Xeon).", "r²SCAN relaxation, 127 runs (166 atoms): 162 to 914 s each on 16 vCPUs (AMD EPYC, Intel Xeon).", "HSE06 single point, 4 runs (166 atoms): 492 to 948 s each on 16 vCPUs (AMD EPYC, Intel Xeon)."]}